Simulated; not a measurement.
{"conductor": "NbP (TaAs type)", "space_group": "I4_1md (109)", "shape": "a free-standing (112) film whose faces are the two unlike sides of one cut, with the upper ending in Nb", "atoms_in_the_bare_cut's_repeat": "Nb6P6", "cover_on_the_upper_face": "N", "nominal_thickness_nm_at_r²SCAN's_lattice": 0.66, "series": ["The (112) films of NbP (TaAs type) whose faces are the two unlike sides of one cut, with the upper ending in Nb, with N on the upper face", "Covers on the 0.66 nm (112) film of NbP (TaAs type) whose faces are the two unlike sides of one cut, with the upper ending in Nb"], "about": "The ballistic conductance counts the channels that are open along the current, with the atoms at rest. It's the most that this perfect periodic structure could pass, with ideal contacts, and isn't a resistivity: a real line conducts far less once it's longer than a mean free path, and roughness can scatter its surface's states most.", "method": "Plane-wave PAW DFT in VASP, in r²SCAN, PBEsol, RPBE and PBEsol+SOC, at 450 eV, with the datasets N, P and Nb_pv, about 13 Å of vacuum and no dipole correction. The structure is r²SCAN's, and in PBEsol and RPBE it's scaled evenly to that method's own bulk volume, without being relaxed again. PBEsol+SOC adds spin–orbit coupling to PBEsol's converged potential, without further self-consistency. The self-consistent run, which gives the work function, has a Gaussian smearing of 0.06 eV, and k-points that span 60 Å or more. In its fixed potential we took the bands and their slopes at 260 k-points in r²SCAN. Our own script then continued each level linearly across its cell of that mesh, found the chemical potential at 300 K, and averaged the number of open channels over the electrons' energies. The bulk's values are calculated likewise, along the same direction, with our tests' finer mesh and shorter step, which may still leave them a few per cent too high. The nominal thickness is that of a layer that holds the conductor's atoms at the bulk's mean volume for an atom. The adsorption energy is over the bare film and half of a molecule of N2, at 0 K and with no zero-point energy, so a negative one binds. 1 fΩ m² is 10⁻¹⁵ Ω m², and one quantum is 77.5 µS.", "structure_found_by": "It's a flat cut through the crystal. It keeps r²SCAN's bulk lattice along its plane, in the shortest repeat. PBEsol relaxed all its atoms, both as cut and from a shaken start with no symmetry. The shaken one ended no lower, to within 5 meV, so r²SCAN then relaxed the other. Longer repeats and other packings weren't searched, so it needn't be the lowest form, and a real film might reconstruct or break up. One N atom in each repeat was then set on the upper face at 6 places in turn, and the whole film was shaken and relaxed in PBEsol. Those ended up to 1.10 eV apart, and r²SCAN relaxed the lowest, in any symmetry that it nearly had and that cost it no energy. It did the same for the next that was over 0.02 eV higher, and this is the lower of the two. Other coverages, other orders and starts beneath the face weren't tried. The cover has one atom in each repeat of the bare film, or 3.4 per nm². It's perfectly ordered, so it changes the bands but scatters nothing. Its atoms lie 4.7 Å apart, in rows that are 6.2 Å apart and run at 0° to [1-10] and 90° to [11-1]. r²SCAN's relaxation has 0.1 eV of smearing, and k-points that span 40 Å or more. With those it also tried a start with parallel moments and one with mixed signs. The cell is 0.004 eV lower with moments, so it was relaxed again with them, and the other methods start from those. Each method's final run also started from larger moments, whose state is taken, with no further relaxation, if it's over 3 meV lower. Another magnetic order may be lower still. The bare film, with which it's compared, is magnetic.", "tests": "Our sums gave free electrons' exact conductance within 1% in one, two and three dimensions, but they can miscount at a node or a small gap, usually upwards, unless the mesh there is very fine. Several metals' bulk conductances are within about 1% of those that a second code, our DFT code, gave by another method, and CoSi's and CuAl2's within 3%. A finer mesh moved most tested bulks' by at most about 1%. In seven films, of Cu, Ru, Mo, NiAl, MoP, CoSi and NbAs, a cutoff of 600 eV, 5 Å more vacuum, denser k-points or a finer mesh for the bands moved r²SCAN's conductance by at most 1.1%, its excess energy by 0.4% and its work function by 0.03 eV (0.7%). ", "lab_check": "The conductance hasn't been checked against measurements. The work functions missed our check, on 24 clean faces of ten elements, in films of 1.5 nm or more, against Derry, Kern and Worth's recommended values (as arXiv:1902.07811 quotes them). On average r²SCAN's were 0.28 eV (5.9%) off, PBEsol's 0.20 eV (4.2%) and RPBE's 0.41 eV (8.7%), mostly too low, where our mark was 5%. Their changes between faces were 38 to 43% off, against a mark of 35%, though about 89% had the right sign.", "doubts": ["Some of these results are doubtful; see the notes after them."], "results": {"r²SCAN": {"ballistic_conductance_along": {"[1-10]": {"in_quanta_of_2e2_over_h_per_nm_of_width": 2.1, "per_area_of_the_cross_section_per_fOhm_m2": 0.248, "the_bulk's_per_fOhm_m2": 0.0623, "over_the_bulk's": 3.98, "over_the_bare_film's": 1.74, "quanta_with_the_chemical_potential_shifted_by_eV": {"-0.2": 1.34, "-0.1": 1.67, "+0.1": 2.58, "+0.2": 3.12}, "percent_in_the_up_spin": 56, "conductivity_over_the_bulk's_if_all_states_had_one_lifetime": 1.48}, "[11-1]": {"in_quanta_of_2e2_over_h_per_nm_of_width": 1.95, "per_area_of_the_cross_section_per_fOhm_m2": 0.23, "the_bulk's_per_fOhm_m2": 0.035, "over_the_bulk's": 6.57, "over_the_bare_film's": 1.51, "quanta_with_the_chemical_potential_shifted_by_eV": {"-0.2": 1.35, "-0.1": 1.74, "+0.1": 2.16, "+0.2": 2.81}, "percent_in_the_up_spin": 43, "conductivity_over_the_bulk's_if_all_states_had_one_lifetime": 3.67}}, "density_of_states_at_the_chemical_potential_per_eV_and_atom_of_the_conductor": 0.587, "the_bulk's_density_of_states": 0.0444, "mean_of_the_two_faces'_work_functions_eV": 4.49, "adsorption_energy_eV_per_atom": -0.93, "moments_in_the_atoms'_spheres_muB": {"least": -0.11, "most": 0.22, "sum": 0.04}}, "PBEsol": {"lengths_scaled_by": 0.9912, "ballistic_conductance_along": {"[1-10]": {"in_quanta_of_2e2_over_h_per_nm_of_width": 2.1, "per_area_of_the_cross_section_per_fOhm_m2": 0.25, "the_bulk's_per_fOhm_m2": 0.0672, "over_the_bulk's": 3.72, "over_the_bare_film's": 0.452, "quanta_with_the_chemical_potential_shifted_by_eV": {"-0.2": 2.23, "-0.1": 2.02, "+0.1": 3.22, "+0.2": 3.41}, "conductivity_over_the_bulk's_if_all_states_had_one_lifetime": 1.33}, "[11-1]": {"in_quanta_of_2e2_over_h_per_nm_of_width": 1.91, "per_area_of_the_cross_section_per_fOhm_m2": 0.228, "the_bulk's_per_fOhm_m2": 0.0378, "over_the_bulk's": 6.03, "over_the_bare_film's": 0.561, "quanta_with_the_chemical_potential_shifted_by_eV": {"-0.2": 1.86, "-0.1": 2.03, "+0.1": 2.34, "+0.2": 3.22}, "conductivity_over_the_bulk's_if_all_states_had_one_lifetime": 2.98}}, "density_of_states_at_the_chemical_potential_per_eV_and_atom_of_the_conductor": 0.627, "the_bulk's_density_of_states": 0.0478, "mean_of_the_two_faces'_work_functions_eV": 4.6, "adsorption_energy_eV_per_atom": -1.14, "moments_in_the_atoms'_spheres_muB": "none"}, "RPBE": {"lengths_scaled_by": 1.0047, "ballistic_conductance_along": {"[1-10]": {"in_quanta_of_2e2_over_h_per_nm_of_width": 2.1, "per_area_of_the_cross_section_per_fOhm_m2": 0.246, "the_bulk's_per_fOhm_m2": 0.0644, "over_the_bulk's": 3.82, "over_the_bare_film's": 0.602, "quanta_with_the_chemical_potential_shifted_by_eV": {"-0.2": 1.89, "-0.1": 1.81, "+0.1": 3.16, "+0.2": 3.23}, "conductivity_over_the_bulk's_if_all_states_had_one_lifetime": 1.38}, "[11-1]": {"in_quanta_of_2e2_over_h_per_nm_of_width": 1.86, "per_area_of_the_cross_section_per_fOhm_m2": 0.218, "the_bulk's_per_fOhm_m2": 0.0364, "over_the_bulk's": 5.99, "over_the_bare_film's": 0.551, "quanta_with_the_chemical_potential_shifted_by_eV": {"-0.2": 1.74, "-0.1": 1.92, "+0.1": 2.42, "+0.2": 3.22}, "conductivity_over_the_bulk's_if_all_states_had_one_lifetime": 3.0}}, "density_of_states_at_the_chemical_potential_per_eV_and_atom_of_the_conductor": 0.653, "the_bulk's_density_of_states": 0.0503, "mean_of_the_two_faces'_work_functions_eV": 4.39, "adsorption_energy_eV_per_atom": -0.64, "moments_in_the_atoms'_spheres_muB": "none"}, "PBEsol+SOC": {"lengths_scaled_by": 0.9912, "ballistic_conductance_along": {"[1-10]": {"in_quanta_of_2e2_over_h_per_nm_of_width": 2.1, "per_area_of_the_cross_section_per_fOhm_m2": 0.249, "the_bulk's_per_fOhm_m2": 0.0602, "over_the_bulk's": 4.14, "over_the_bare_film's": 0.458, "quanta_with_the_chemical_potential_shifted_by_eV": {"-0.2": 2.24, "-0.1": 2.0, "+0.1": 3.18, "+0.2": 3.4}, "conductivity_over_the_bulk's_if_all_states_had_one_lifetime": 1.57}, "[11-1]": {"in_quanta_of_2e2_over_h_per_nm_of_width": 1.88, "per_area_of_the_cross_section_per_fOhm_m2": 0.224, "the_bulk's_per_fOhm_m2": 0.0344, "over_the_bulk's": 6.52, "over_the_bare_film's": 0.602, "quanta_with_the_chemical_potential_shifted_by_eV": {"-0.2": 1.83, "-0.1": 2.01, "+0.1": 2.3, "+0.2": 3.14}, "conductivity_over_the_bulk's_if_all_states_had_one_lifetime": 3.48}}, "density_of_states_at_the_chemical_potential_per_eV_and_atom_of_the_conductor": 0.622, "the_bulk's_density_of_states": 0.0472}}, "agreement_on_the_conductance_per_area": {"[1-10]": {"range_across_methods_as_percent_of_their_mean": 2, "it_is": "above the bulk's in every method"}, "[11-1]": {"range_across_methods_as_percent_of_their_mean": 5, "it_is": "above the bulk's in every method"}}, "inside_the_film": {"about": "In r²SCAN. The shares of the conductance along [1-10] weigh each state by its projections on the atoms' spheres, which favour d orbitals.", "layers": 6, "spacings_of_the_top_layers_in_the_bulk_and_here_A": [[0.363, 0.059], [1.827, 1.979], [0.363, 0.416]], "the_cover": {"atoms_per_nm2": 3.4, "height_over_the_conductor's_highest_atom_A": 0.98, "bonds_within_1.25_times_its_shortest_A": {"P": [1.72], "Nb": [2.05, 2.08]}, "percent_of_the_conductance": 1.4}, "percent_of_the_conductance_by_layer_from_the_top": [["Nb2", 33.5], ["P2", 2.1], ["Nb2", 15.7], ["P2", 1.1], ["Nb2", 42.5], ["P2", 3.7]]}, "structure_in_r²SCAN": {"repeat_A": [[4.7377, 0.0, 0.0], [0.0, 6.2069, 0.0]], "currents'_directions": {"[1-10]": [1.0, 0.0, 0.0], "[11-1]": [0.0, -1.0, 0.0]}, "atoms_A": [["P", 1.156, 4.009, 7.481], ["P", 2.485, 0.932, 7.459], ["Nb", 3.571, 4.923, 7.966], ["Nb", 0.067, 1.809, 7.95], ["P", 3.584, 3.128, 9.652], ["P", 0.047, 0.035, 9.675], ["Nb", 1.216, 4.004, 10.096], ["Nb", 2.422, 0.887, 10.063], ["P", 1.472, 2.262, 11.978], ["P", 2.39, 5.311, 12.139], ["Nb", 3.791, 3.188, 12.11], ["Nb", 0.017, 0.05, 12.126], ["N", 0.242, 1.866, 13.119]], "their_moments_muB": [0.0, 0.0, -0.11, -0.07, 0.0, 0.0, -0.02, -0.01, 0.0, -0.01, 0.05, 0.23, 0.0]}, "notes_on_the_results": {"doubts": ["It has moments in r²SCAN, unlike the bulk in these runs. r²SCAN tends to overestimate a metal's moments, so they may be too large or spurious.", "The methods differ by over half on the largest moment, which is part of their spread.", "In PBEsol, RPBE and PBEsol+SOC the conductance changes by over half within 0.1 eV of the chemical potential, so a small error in the levels would move it much."]}, "run_times": ["r²SCAN relaxation of a bulk crystal, in VASP, 2 runs (4 atoms): 45 to 303 s each on 16 vCPUs (AMD EPYC, Intel Xeon).", "r²SCAN bands of a bulk crystal, in VASP (4 atoms): 7,764 s on 32 vCPUs (AMD EPYC).", "PBEsol relaxation of a bulk crystal, in VASP, 2 runs (4 atoms): 20 to 93 s each on 16 vCPUs (AMD EPYC).", "PBEsol bands of a bulk crystal, in VASP (4 atoms): 2,304 s on 32 vCPUs (AMD EPYC).", "RPBE relaxation of a bulk crystal, in VASP, 2 runs (4 atoms): 23 to 115 s each on 16 vCPUs (AMD EPYC).", "RPBE bands of a bulk crystal, in VASP (4 atoms): 3,705 s on 32 vCPUs (AMD EPYC).", "PBEsol bands with spin–orbit coupling of a bulk crystal, in VASP (4 atoms): 16,345 s on 32 vCPUs (Intel Xeon).", "PBEsol relaxation of a film, in VASP, 10 runs (12 to 13 atoms): 187 to 3,223 s each on 16 vCPUs (AMD EPYC, Intel Xeon).", "r²SCAN relaxation of a film, in VASP, 5 runs (12 to 13 atoms): 904 to 7,478 s each on 16 vCPUs (AMD EPYC, Intel Xeon).", "r²SCAN single point of a film, in VASP, 9 runs (12 to 13 atoms): 799 to 3,421 s each on 16 vCPUs (AMD EPYC, Intel Xeon).", "r²SCAN bands of a film, in VASP, 2 runs (12 to 13 atoms): 3,979 to 11,911 s each on 16 vCPUs (AMD EPYC, Intel Xeon).", "r²SCAN single point of a bulk crystal, in VASP (4 atoms): 1,030 s on 16 vCPUs (AMD EPYC).", "PBEsol bands of a film, in VASP, 2 runs (12 to 13 atoms): 2,097 to 6,104 s each on 16 vCPUs (Intel Xeon).", "PBEsol single point of a film, in VASP, 3 runs (12 to 13 atoms): 429 to 1,001 s each on 16 vCPUs (AMD EPYC, Intel Xeon).", "PBEsol single point of a bulk crystal, in VASP (4 atoms): 200 s on 16 vCPUs (Intel Xeon).", "RPBE bands of a film, in VASP, 2 runs (12 to 13 atoms): 2,668 to 3,821 s each on 16 vCPUs (AMD EPYC).", "RPBE single point of a film, in VASP, 3 runs (12 to 13 atoms): 465 to 1,583 s each on 16 vCPUs (AMD EPYC).", "RPBE single point of a bulk crystal, in VASP (4 atoms): 369 s on 16 vCPUs (AMD EPYC).", "PBEsol bands with spin–orbit coupling of a film, in VASP, 2 runs (12 to 13 atoms): 3,889 to 7,776 s each on 16 vCPUs (AMD EPYC).", "PBEsol relaxation of a film, in VASP, which ended unfinished (13 atoms): 3,157 s on 16 vCPUs (AMD EPYC).", "r²SCAN relaxation of a molecule, in VASP, 2 runs (2 atoms): 21 to 35 s each on 16 vCPUs (AMD EPYC).", "r²SCAN single point of a molecule, in VASP (2 atoms): 20 s on 16 vCPUs (AMD EPYC).", "PBEsol relaxation of a molecule, in VASP, 2 runs (2 atoms): 8 to 25 s each on 16 vCPUs (AMD EPYC, Intel Xeon).", "PBEsol single point of a molecule, in VASP (2 atoms): 11 s on 16 vCPUs (AMD EPYC).", "RPBE relaxation of a molecule, in VASP, 2 runs (2 atoms): 7 to 18 s each on 16 vCPUs (AMD EPYC, Intel Xeon).", "RPBE single point of a molecule, in VASP (2 atoms): 19 s on 16 vCPUs (AMD EPYC)."]}